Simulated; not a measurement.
{"material": "amorphous SiO₂/largely crystalline HfO₂ with an oxide layer of 75% Mo and 25% Sc", "family": "dipole layers between amorphous silica and largely crystalline hafnia", "design": {"dopant": "Sc", "codopant": "Mo", "share": 75}, "added_cations_1e14_per_cm2": {"Mo": 5.44, "Sc": 1.81}, "method": "Learned potentials made this structure. NEP89 quenched the two films, and PET-MAD relaxed them, and then, with every mass set to 25 u, melted the middle of the stack at 5000 K, held it at 3200 K for 4.5 ps, cooled it to 1400 K in 9 ps and then to 100 K, and relaxed it. r²SCAN at 500 eV (PAW, Γ point, dipole correction) then relaxed it for up to 12 steps, towards 0.12 eV/Å. Atoms tagged 0 stayed where the potentials put them, and those tagged 2 moved as one body. The undoped stacks' and crystalline oxides' values were calculated beforehand in the DFT code, with the same PAW files. A threshold shift is the vacuum step of a blank, which is the same stack with a layer of HfO₂, less this stack's.", "check_against_measurements": "This method missed its check: for six elements, differences between mean shifts were 0.32 V off, where 0.25 was allowed and predicting no change gives 0.44. That supports a large change's direction, and not its size. The other quantities are unchecked. No measured shift was compared for Mo. Measured with Sc alone, in other stacks: −0.05 V for a whole film of its oxide, with fixed charge taken out (Adachi et al., ECS Transactions 11(4), 157, 2007).", "limits": "There is no silicon channel, gate metal or fixed charge, and the layer was put at the interface by hand. The potentials have no explicit long-range electrostatics. PET-MAD's energies favour large dipoles more than r²SCAN's do, so it probably exaggerates differences between layers. The slab's free faces can set its gap. The melt's height is fixed by an assumed volume for each oxide, which the added thickness mostly repeats.", "note": "This is one small glass. Its step scatters from glass to glass by 0.6 to 1.2 V, depending on the layer, so only the mean of many is a prediction. A state's shares are as the DFT code divides it among the atoms, and another division would give other shares.", "zero_of_the_shifts": "The blank only adds HfO₂ to HfO₂, which should shift nothing, yet its vacuum step lies 0.26 ± 0.05 V from that of the stack with no layer, for an unknown cause. So the zero of these shifts is unsure by about that much, and those from the blank were mostly more negative than the measured ones. This layer's mean shift is negative from the blank and positive from the stack with no layer, so the calculation doesn't show which way it moves a threshold.", "threshold_shift_of_all_cells_V": {"mean": -0.142, "standard_error": 0.07, "cells": 127, "mean_from_the_stack_with_no_layer": 0.121}, "r2SCAN": {"vacuum_step_hafnia_less_silica_eV": -1.081, "slab_gap_eV": 2.246, "highest_filled_state_shares": {"O": 0.95, "Si": 0.0, "Hf": 0.05, "Mo": 0.0, "Sc": 0.0}, "lowest_empty_state_shares": {"O": 0.36, "Si": 0.0, "Hf": 0.04, "Mo": 0.57, "Sc": 0.03}, "threshold_shift_V": 0.026, "largest_force_left_eV_per_angstrom": 0.105, "dopants": {"Mo": {"effective_coordination_number": 4.22, "oxygen_bond_angstrom": 1.81, "share_of_its_oxygens_on_Si": 0.11, "share_of_its_oxygens_on_Hf": 0.59}, "Sc": {"effective_coordination_number": 4.62, "oxygen_bond_angstrom": 2.038, "share_of_its_oxygens_on_Si": 0.25, "share_of_its_oxygens_on_Hf": 0.5}}, "Si_O_Si_bridges": 45, "oxygens_on_one_Si": 6, "O_O_bonds": 0}, "structure_from_the_learned_potentials": {"cell_angstrom": [10.5, 10.5, 30.0], "elements": "O Si O O O Si Si Si Si O O Si O O Si O O Si O O O Si O O O O O Si Si Si O O O O O Si O Si O Si O O O Si Si O O O Si Si O O Si O Si O O O O O O Si O O Si O O O O O O Si Hf O O Hf O Hf O Hf O O Hf O Hf O O O O O Hf Hf Hf O O Hf O O O Hf O Hf O Hf O O O O Hf Hf Hf Hf O Hf O O O Hf O O O O O Hf O Hf O O O O Hf O O O O Hf O O O O O Hf O O O O O O Mo O O O Mo Mo O O O O O O O O O O O Mo Sc Sc O O Mo O Mo", "tags": "00010110100001111010110111100011010001011100000110011110100001100101011122221121112222111111222122112222111122111222211221212211111221112122221111111111111111111111111111111", "positions_angstrom": [[9.705, 2.914, 5.14], [5.353, 4.503, 6.551], [2.316, 9.972, 5.665], [6.036, 3.789, 10.479], [0.91, 6.389, 7.481], [9.309, 7.332, 11.787], [6.082, 0.159, 11.357], [0.956, 6.766, 5.882], [1.744, 7.139, 11.494], [6.154, 0.969, 7.747], [7.594, 1.298, 5.579], [10.492, 2.656, 8.291], [0.578, 3.699, 7.195], [7.656, 8.871, 9.639], [4.848, 2.697, 10.739], [1.566, 7.288, 9.877], [1.842, 10.274, 10.372], [9.18, 1.547, 5.917], [5.338, 10.173, 9.984], [6.654, 5.392, 6.172], [0.994, 3.899, 11.568], [2.093, 10.04, 11.99], [1.204, 1.643, 8.669], [3.328, 0.245, 12.67], [8.284, 8.726, 16.383], [5.486, 1.65, 11.812], [8.82, 4.258, 11.881], [7.882, 5.614, 7.177], [3.874, 9.891, 6.202], [2.011, 6.292, 8.667], [0.29, 6.852, 12.165], [6.378, 6.349, 9.777], [5.508, 2.968, 6.034], [2.691, 5.86, 11.765], [10.183, 0.298, 5.568], [0.75, 9.684, 6.131], [4.953, 0.424, 5.499], [7.679, 7.284, 9.417], [9.308, 1.839, 7.516], [2.381, 4.475, 10.985], [9.843, 0.0, 9.722], [3.56, 3.45, 11.335], [0.666, 5.363, 5.059], [6.073, 1.426, 6.181], [3.725, 6.947, 6.364], [9.153, 5.271, 6.333], [5.13, 4.514, 8.172], [2.218, 4.833, 9.387], [10.033, 3.281, 11.319], [10.303, 4.247, 5.874], [4.221, 5.457, 5.907], [9.859, 3.146, 9.717], [0.852, 0.102, 9.127], [7.645, 0.515, 11.034], [6.303, 4.792, 9.262], [3.804, 10.355, 7.766], [9.894, 1.997, 12.3], [2.442, 7.147, 5.428], [4.506, 8.368, 6.127], [0.769, 9.697, 7.764], [0.193, 8.203, 5.665], [8.622, 9.854, 10.52], [5.916, 9.569, 12.485], [7.91, 7.113, 7.828], [4.909, 0.551, 8.716], [2.365, 8.442, 12.154], [7.689, 4.542, 8.399], [4.383, 1.948, 9.383], [3.37, 6.848, 7.96], [6.804, 4.045, 13.916], [8.284, 6.717, 12.902], [0.016, 1.161, 13.552], [0.967, 6.584, 24.503], [0.959, 2.582, 22.935], [0.967, 5.107, 23.119], [4.465, 1.33, 24.515], [9.753, 9.012, 21.251], [4.616, 7.407, 20.798], [2.717, 5.433, 24.935], [9.72, 10.298, 19.579], [7.785, 6.223, 15.394], [6.697, 5.117, 17.488], [6.214, 3.993, 23.409], [6.217, 0.182, 24.941], [0.963, 1.327, 24.515], [7.963, 10.36, 23.121], [1.002, 3.685, 19.429], [2.802, 3.811, 21.313], [6.201, 3.644, 21.359], [9.625, 3.805, 21.222], [6.274, 10.266, 19.509], [4.549, 2.402, 20.756], [7.966, 6.583, 24.506], [4.462, 7.831, 22.927], [0.965, 10.362, 23.113], [7.875, 0.258, 16.224], [2.714, 2.624, 24.889], [7.96, 2.583, 22.929], [9.668, 1.253, 21.024], [7.914, 7.65, 20.843], [6.218, 7.873, 24.883], [7.964, 1.332, 24.513], [4.466, 10.358, 23.126], [2.715, 3.991, 23.413], [2.069, 1.741, 16.987], [6.362, 6.478, 20.652], [2.767, 1.228, 21.074], [4.535, 8.741, 19.21], [6.215, 9.245, 23.411], [9.714, 9.248, 23.399], [7.825, 2.431, 20.77], [4.1, 1.382, 17.136], [0.751, 10.412, 12.857], [4.466, 6.578, 24.51], [2.709, 7.876, 24.88], [9.708, 2.627, 24.891], [7.961, 7.833, 22.92], [0.965, 2.249, 20.852], [0.957, 8.889, 19.291], [9.716, 5.438, 24.933], [4.464, 5.107, 23.12], [9.816, 0.539, 17.28], [9.716, 7.878, 24.87], [2.655, 10.179, 19.646], [4.462, 2.579, 22.93], [2.714, 9.244, 23.405], [6.178, 8.961, 21.242], [0.999, 0.85, 19.36], [9.651, 6.488, 20.733], [7.969, 0.916, 19.255], [9.896, 4.917, 19.494], [9.716, 0.183, 24.931], [6.215, 5.432, 24.934], [7.965, 8.917, 19.276], [2.737, 6.37, 21.185], [0.989, 7.584, 20.779], [2.71, 0.181, 24.934], [4.099, 5.952, 19.239], [7.965, 5.11, 23.118], [0.967, 7.832, 22.917], [6.212, 2.624, 24.884], [9.713, 3.995, 23.414], [8.393, 3.621, 18.962], [6.024, 2.781, 19.12], [8.881, 6.362, 18.068], [6.09, 0.114, 17.364], [2.721, 8.928, 21.231], [4.565, 8.756, 15.395], [2.729, 4.957, 19.753], [3.556, 3.481, 19.062], [9.523, 0.788, 14.818], [3.211, 9.933, 17.44], [6.891, 3.446, 17.747], [0.403, 1.745, 16.315], [5.25, 3.022, 16.7], [1.234, 6.053, 19.236], [7.655, 2.399, 16.398], [8.913, 6.734, 10.328], [6.039, 7.571, 17.373], [6.173, 1.105, 21.049], [4.37, 0.874, 19.202], [6.751, 0.577, 14.65], [4.326, 1.249, 15.169], [1.025, 2.038, 14.526], [10.305, 3.241, 16.787], [4.276, 8.415, 17.11], [4.749, 10.17, 13.917], [6.013, 2.384, 14.896], [9.569, 4.471, 14.469], [3.169, 7.168, 17.087], [7.733, 7.087, 16.886], [9.178, 8.935, 11.744], [8.284, 4.948, 13.514]]}, "structure_after_r2SCAN": {"cell_angstrom": [10.5, 10.5, 30.0], "elements": "O Si O O O Si Si Si Si O O Si O O Si O O Si O O O Si O O O O O Si Si Si O O O O O Si O Si O Si O O O Si Si O O O Si Si O O Si O Si O O O O O O Si O O Si O O O O O O Si Hf O O Hf O Hf O Hf O O Hf O Hf O O O O O Hf Hf Hf O O Hf O O O Hf O Hf O Hf O O O O Hf Hf Hf Hf O Hf O O O Hf O O O O O Hf O Hf O O O O Hf O O O O Hf O O O O O Hf O O O O O O Mo O O O Mo Mo O O O O O O O O O O O Mo Sc Sc O O Mo O Mo", "tags": "00010110100001111010110111100011010001011100000110011110100001100101011122221121112222111111222122112222111122111222211221212211111221112122221111111111111111111111111111111", "positions_angstrom": [[9.705, 2.914, 5.14], [5.353, 4.503, 6.551], [2.316, 9.972, 5.665], [6.036, 3.784, 10.476], [0.91, 6.389, 7.481], [9.327, 7.365, 11.739], [6.111, 0.154, 11.312], [0.956, 6.766, 5.882], [1.749, 7.138, 11.494], [6.154, 0.969, 7.747], [7.594, 1.298, 5.579], [10.492, 2.656, 8.291], [0.578, 3.699, 7.195], [7.672, 8.888, 9.614], [4.853, 2.692, 10.741], [1.577, 7.287, 9.879], [1.882, 10.233, 10.308], [9.18, 1.547, 5.917], [5.342, 10.157, 9.962], [6.654, 5.392, 6.172], [0.999, 3.884, 11.564], [2.123, 10.039, 11.923], [1.204, 1.643, 8.669], [3.38, 0.247, 12.546], [8.206, 8.755, 16.194], [5.511, 1.638, 11.804], [8.828, 4.339, 11.817], [7.882, 5.614, 7.177], [3.874, 9.891, 6.202], [2.011, 6.292, 8.667], [0.29, 6.862, 12.153], [6.405, 6.347, 9.79], [5.508, 2.968, 6.034], [2.687, 5.855, 11.778], [10.183, 0.298, 5.568], [0.75, 9.684, 6.131], [4.953, 0.424, 5.499], [7.69, 7.298, 9.408], [9.308, 1.839, 7.516], [2.383, 4.472, 10.988], [9.862, 0.037, 9.708], [3.568, 3.45, 11.335], [0.666, 5.363, 5.059], [6.073, 1.426, 6.181], [3.725, 6.947, 6.364], [9.153, 5.271, 6.333], [5.13, 4.514, 8.172], [2.222, 4.836, 9.392], [10.014, 3.333, 11.288], [10.303, 4.247, 5.874], [4.221, 5.457, 5.907], [9.863, 3.191, 9.688], [0.866, 0.103, 9.11], [7.655, 0.544, 10.97], [6.307, 4.793, 9.263], [3.804, 10.355, 7.766], [9.83, 2.024, 12.224], [2.442, 7.147, 5.428], [4.506, 8.368, 6.127], [0.769, 9.697, 7.764], [0.193, 8.203, 5.665], [8.638, 9.877, 10.482], [5.983, 9.534, 12.411], [7.91, 7.113, 7.828], [4.909, 0.551, 8.716], [2.358, 8.444, 12.156], [7.689, 4.542, 8.399], [4.383, 1.939, 9.391], [3.37, 6.848, 7.96], [6.754, 4.091, 13.758], [8.259, 6.772, 12.807], [0.009, 1.198, 13.442], [0.945, 6.704, 24.295], [0.937, 2.702, 22.727], [0.945, 5.227, 22.911], [4.443, 1.45, 24.307], [9.722, 9.12, 21.046], [4.585, 7.496, 20.608], [2.694, 5.553, 24.727], [9.688, 10.416, 19.375], [7.693, 6.272, 15.186], [6.675, 5.17, 17.266], [6.192, 4.113, 23.201], [6.195, 0.302, 24.733], [0.941, 1.447, 24.307], [7.941, 10.48, 22.913], [0.99, 3.802, 19.195], [2.74, 3.93, 21.118], [6.182, 3.758, 21.14], [9.628, 3.927, 21.005], [6.236, 10.356, 19.324], [4.522, 2.513, 20.554], [7.943, 6.703, 24.298], [4.44, 7.951, 22.719], [0.943, 10.482, 22.905], [7.855, 0.288, 16.09], [2.692, 2.744, 24.681], [7.938, 2.703, 22.721], [9.62, 1.378, 20.806], [7.886, 7.762, 20.644], [6.195, 7.993, 24.675], [7.942, 1.452, 24.305], [4.444, 10.478, 22.918], [2.693, 4.112, 23.205], [2.064, 1.779, 16.828], [6.333, 6.586, 20.473], [2.734, 1.348, 20.871], [4.52, 8.816, 19.016], [6.193, 9.365, 23.203], [9.692, 9.368, 23.191], [7.792, 2.532, 20.56], [4.11, 1.438, 16.957], [0.785, 10.474, 12.757], [4.444, 6.698, 24.302], [2.687, 7.996, 24.672], [9.685, 2.748, 24.683], [7.939, 7.953, 22.712], [0.932, 2.384, 20.644], [0.925, 9.003, 19.094], [9.694, 5.558, 24.725], [4.442, 5.227, 22.912], [9.794, 0.565, 17.137], [9.693, 7.998, 24.662], [2.609, 10.3, 19.458], [4.44, 2.699, 22.722], [2.692, 9.364, 23.197], [6.152, 9.072, 21.038], [0.961, 0.971, 19.176], [9.606, 6.603, 20.497], [7.921, 1.019, 19.024], [9.88, 5.025, 19.276], [9.694, 0.304, 24.723], [6.193, 5.552, 24.726], [7.932, 9.008, 19.06], [2.707, 6.461, 21.003], [0.949, 7.696, 20.574], [2.688, 0.301, 24.726], [4.077, 6.06, 19.046], [7.942, 5.23, 22.91], [0.945, 7.952, 22.708], [6.19, 2.744, 24.676], [9.691, 4.115, 23.206], [8.37, 3.711, 18.751], [5.985, 2.845, 18.907], [8.849, 6.405, 17.829], [6.038, 0.165, 17.172], [2.696, 9.032, 21.021], [4.536, 8.739, 15.241], [2.701, 5.072, 19.56], [3.542, 3.579, 18.904], [9.543, 0.799, 14.711], [3.172, 9.986, 17.268], [6.88, 3.501, 17.547], [0.395, 1.786, 16.174], [5.235, 3.076, 16.489], [1.2, 6.183, 19.05], [7.643, 2.449, 16.208], [8.962, 6.771, 10.274], [5.976, 7.608, 17.217], [6.153, 1.211, 20.849], [4.342, 0.954, 19.024], [6.764, 0.601, 14.501], [4.32, 1.26, 15.01], [1.003, 2.106, 14.393], [10.302, 3.275, 16.664], [4.206, 8.457, 16.959], [4.789, 10.158, 13.813], [5.991, 2.41, 14.702], [9.501, 4.479, 14.41], [3.071, 7.234, 16.933], [7.652, 7.117, 16.697], [9.213, 8.97, 11.704], [8.239, 5.013, 13.454]]}, "run_times": ["melt and quench of 2 cells with the learned potential PET-MAD, 64 runs (173 atoms): 3,276 to 6,754 s each on 4 vCPUs (AMD EPYC).", "r²SCAN relaxation, 128 runs (173 atoms): 110 to 1,056 s each on 16 vCPUs (AMD EPYC, Intel Xeon).", "HSE06 single point, 4 runs (173 atoms): 512 to 878 s each on 16 vCPUs (AMD EPYC, Intel Xeon)."]}